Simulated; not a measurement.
{"formula": "La4BiAs2", "space_group": "Cmcm", "property": "orbital make-up of the electronic states", "method": {"name": "r²SCAN+rVV10, with Löwdin's projections of the states", "program": "our DFT code", "known_error": "In our tests on 61 crystals, our DFT code and VASP agreed within 0.05 eV on a centre and 1 point on a share nine times in ten, but another choice of orbitals often changes a share by 10 to 60% of itself, and typically moves a centre by 0.1 eV, or by 0.3 for an early metal's d and 0.7 for a metal's p."}, "notes": ["Our DFT code projects the states on free atoms' orbitals, made orthogonal by Löwdin's method, and our own script averages over energy, so counts and shares are approximate.", "A shell's centre is the mean energy of the middle 80% of its filled states, over all its element's atoms, and its marks are the means around their 10% and 90% points. Its count includes its share of the bonds, so a formally empty shell has one too.", "Energies are from the Fermi level, and states are counted down to −12 eV, or −17 for La 5d, Bi 6s, Bi 6p, As 4s and As 4p. A shell may have gaps between its marks, so its centre is a mean and needn't be a level. Weight in a distant band can pull a mark far out, and the centre too.", "Densities of states are of both spins, and are converged to about 5%, except beside narrow peaks and in dips. Those at the Fermi level are averaged over about 0.1 eV, so beside a steep edge they take in its tail.", "The rest of the states lies in shells that aren't named, such as most elements' outer s, or in no orbital, as between the atoms. Most metals' empty p shells aren't projected on, so their neighbours' counts and shares take in part of that weight.", "The d shell of La is wide enough to take in part of the neighbours' states, so its weight in the filled states and at the Fermi level can be too high.", "The f shell of La is empty in the free atom, so its count is mixed in from other states, and its weight in the filled states and at the Fermi level depends much on the projection.", "These states are calculated without spin–orbit coupling, which would split Bi 6p.", "The remaining notes are on the crystal's structure and ground state.", "r²SCAN+rVV10 can give a metal moments that are too large, or that the real one lacks, and can choose the wrong order."], "caution": "The crystal's structure or ground state is in some doubt; see the notes after the results.", "structure": {"cell": {"a": 4.421, "b": 14.256, "c": 14.627}, "sites": [["La", "4a", 0, 0, 0], ["La", "4c", 0, 0.4391, 0.25], ["La", "8f", 0, 0.2676, 0.6178], ["Bi", "4c", 0, 0.1072, 0.25], ["As", "8f", 0, 0.3647, 0.0604]], "relaxed_in": "r²SCAN+rVV10", "starting_structure": "a calculated one from the Alexandria database"}, "values": {"filled_shells": {"La 5d": {"electrons_per_atom": 2.1, "centre_eV": null, "lower_mark_eV": null, "upper_mark_eV": -0.2}, "La 4f": {"electrons_per_atom": 0.1, "centre_eV": -1.97, "lower_mark_eV": -4.8, "upper_mark_eV": -0.2}, "Bi 6s": {"electrons_per_atom": 1.6, "centre_eV": -10.82, "lower_mark_eV": -11.0, "upper_mark_eV": -10.5}, "Bi 6p": {"electrons_per_atom": 3.7, "centre_eV": -2.32, "lower_mark_eV": -3.3, "upper_mark_eV": -1.7}, "As 4s": {"electrons_per_atom": 1.4, "centre_eV": -10.48, "lower_mark_eV": -10.8, "upper_mark_eV": -10.3}, "As 4p": {"electrons_per_atom": 3.7, "centre_eV": -2.62, "lower_mark_eV": -3.5, "upper_mark_eV": -2.0}}, "states_at_the_fermi_level_per_eV_per_atom": 0.63, "mean_states_per_eV_per_atom_in_ranges_from_the_fermi_level": {"−1.5 to 0 eV": 0.32, "−0.3 to 0 eV": 0.59, "0 to 0.3 eV": 0.68, "0 to 1.5 eV": 1.04}, "shares_at_the_fermi_level_percent": {"La 5d": 83, "La 4f": 7, "As 4p": 3, "Bi 6p": 1, "the rest": 5}, "states_at_the_fermi_level_per_eV_per_atom_of_its_element": {"La 5d": 0.92, "La 4f": 0.074, "Bi 6s": 0.007, "Bi 6p": 0.066, "As 4s": 0.004, "As 4p": 0.062}}, "ground_state": {"method": "r²SCAN+rVV10", "program": "our DFT code", "energy_above_hull_meV_per_atom": 37, "magnetic_order": "ferromagnetic", "kind_of_order_is_decided_in_this_method": false}, "notes_on_the_results": {"notes": ["Part of La 5d lies far down, among the s bands, which pull its lower mark down to −6.7 eV, and can pull its centre too, which comes out at −2.09 eV, so neither is given as a value.", "Within 1.5 eV of the Fermi level the density of states, per eV and atom and averaged over about 0.1 eV, is highest (2.28) at the upper end of that range. Within 1.5 eV of the Fermi level it is lowest (0.036) at −1.10 eV.", "The remaining notes are on the crystal's structure and ground state.", "The magnetic order is undecided, since a rougher run with opposed spins, which are slight within the atomic spheres, ended near or below parallel spins and wasn't followed up."]}, "run_times": {"this_property": ["Our DFT code, r²SCAN+rVV10 single point with density of states (14 atoms, 243 k-points, 1,280-point k-mesh for the density of states, spin-polarised): 6.6 min on 16 vCPUs (Intel Xeon)."]}}